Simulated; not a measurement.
{"formula": "PdF3", "space_group": "P321", "property": "effective masses", "method": {"name": "HSE06 without spin–orbit coupling or phonons, as the bare bands' conductivity masses, averaged over each edge's carriers at 300 K", "program": "dft"}, "notes": ["Coordinates of k are in the reciprocal axes of the conventional cell.", "The remaining notes are on the crystal's structure and ground state.", "A real form can lie above another if it is made at high pressure or temperature. DFT can also misrank two forms, as r²SCAN puts rutile above anatase, and hcp Co above bcc.", "Without a U, r²SCAN can turn an insulating oxide or halide with moments into a metal.", "r²SCAN can give a metal moments that are too large, or that the real one lacks, and can choose the wrong order."], "caution": "Some of these results are doubtful; see the notes after them.", "values": {"electron_mass_mₑ": 0.93, "electron_mass_in_the_lightest_direction_mₑ": 0.74, "electron_mass_in_the_heaviest_direction_mₑ": 1.1, "electron_density_of_states_mass_mₑ": 1.7, "effective_density_of_conduction_states_at_300_K_per_cm3": 5.7e+19, "hole_mass_mₑ": null}, "structure": {"cell": {"a": 5.213, "c": 7.256}, "sites": [["Pd", "1a", 0, 0, 0], ["Pd", "2d", "1/3", "2/3", 0.3424], ["F", "3f", 0.6252, 0, 0.5], ["F", "6g", 0.0641, 0.3406, 0.1847]], "relaxed_in": "r²SCAN", "starting_structure": "a calculated one from the Materials Project"}, "ground_state": {"method": "r²SCAN", "program": "dft", "energy_above_hull_meV_per_atom": 69, "magnetic_order": "ferrimagnetic"}, "notes_on_the_results": {"notes": ["Electrons at 300 K, from the DFT code's levels in HSE06, without spin–orbit coupling, which isn't set up here for magnets. The sums are on a k-mesh of 3,840 points, calculated only where there are carriers. HSE06's levels were found at 1,544 distinct points, and give a gap of 0.13 eV. The electrons lie in one valley that takes in k = (0, 0.42, 0.42) and the points equivalent to it. The valley that holds the edge is spread out in k, with states within 26 meV of the edge up to 0.69 Å⁻¹ from it. Another minimum is 0.10 eV further from the gap, in two valleys near k = (0.16, 0.17, 0.5).", "Over all their valleys, the conductivity mass is 1.08 mₑ in the ab plane and 0.74 along c, with a harmonic mean of 0.93. The density-of-states mass is 1.73 mₑ, and so the complexity factor is 2.5, which is that mass over the conductivity mass's harmonic mean in all three directions, both unrounded, to the power 3/2. Among the calculated states within 0.1 eV of the edge and the valleys within 0.2 eV, the next band of its spin lies at least 0.26 eV higher at the same wavevector. At the centre of the edge's valley, the two are 0.56 eV apart.", "HSE06 can misplace one valley, or one part of a long or heavy one, against another by 0.1 eV. The assured values, the least that such an error leaves, are 1.23 mₑ for the density-of-states mass and 1.6 for the complexity factor, with no valley beyond 0.2 eV moved towards the edge. They also allow for a tilt of the band by up to 0.1 eV between the edge and states far from it. Within such an error, in any valley, the conductivity mass is about 0.89 to 0.93 mₑ as the harmonic mean, 0.65 to 0.74 in the lightest direction and 1.01 to 1.08 in the heaviest.", "The electrons' edge is of the minority spin. The density-of-states mass is that of one band with both spins which would hold as many carriers. In these bands the largest site moment is 1.38 μB, against r²SCAN's 1.24 μB. The masses are averaged over any magnetic domains, with the moments held in their order, which a real crystal may have lost at 300 K.", "The least direct gap is only 0.14 eV. Light masses often go nearly as that gap, and then share HSE06's error in it. Their mean at 300 K can be well above the mass at the edge itself.", "The holes' masses in HSE06 aren't settled, since a k-mesh that is fine enough for these valleys would pass the 2,500 k-points at which we stop.", "The remaining notes are on the crystal's structure and ground state.", "The crystal lies 69 meV per atom above another structure of this formula, one from our own calculations in space group R-3.", "The Pd ions lie on a symmetry axis and, by a rough count from the net moment, may have their d level partly filled. Uniform strains that split it led to no clearly lower state, but no run started from a Jahn–Teller distortion that alternates from ion to ion. So r²SCAN could have missed a gap that needs such a distortion, or an order of the orbitals or charges."], "on_the_method": {"known_error": "We have no test on magnets or on so narrow a gap, and in our tests on 15 crystals without moments and with gaps over 1 eV, HSE06's electron masses were typically 10% from the measured ones, while holes' are less sure."}}, "run_times": {"this_property": ["HSE06 single point with band energies, 324 runs (12 atoms, 100 k-points, spin-polarised): from 4.4 min (bands at 5 k-points) to 17 min (bands at 10 k-points) on 16 vCPUs (AMD EPYC), summing to 59 h.", "PBEsol+U single point, 4 runs (12 atoms, 18 k-points, spin-polarised): 8 to 12 s each on 4 vCPUs (AMD EPYC), summing to 41 s.", "PBEsol+U search for the lowest filling of the orbitals (12 atoms, 18 k-points, spin-polarised, light settings): 31 s on 4 vCPUs (AMD EPYC).", "PBEsol+U single point, 2 runs (12 atoms, 18 k-points, spin-polarised): 12 s each on 4 vCPUs (AMD EPYC).", "Together these used 943 vCPU-hours."]}}